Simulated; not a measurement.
{"formula": "GdNbO4", "space_group": "C2/c", "property": "vacancy", "of": {"defect": "O vacancy", "site": ["O", "8f", 0.2444, 0.4674, 0.1969], "charge": 0}, "method": {"name": "r²SCAN supercell, relaxed in a fixed cell", "program": "dft", "known_error": "In 25 pure metals the vacancy's energy was 0.3 eV from the measured one on average and up to 1.1 eV off, and O's in twelve oxides 0.8 eV and up to 1.9; no alloy or metallic compound was checked, and of magnetic compounds only two oxides, whose O vacancies were 0.3 and 0.9 eV too high."}, "notes": ["It is in an antiferromagnetic supercell of 60 atoms that repeats every 10.0 Å.", "In the compound the chemical potential of O is at most its element's, and wherever it is lower, the vacancy costs less by as much.", "Only the neutral defect was calculated, though in a crystal with a gap a charged one may cost less.", "An element's sites are numbered in the order in which the structure lists them.", "The remaining notes are on the crystal's structure and ground state.", "In a wide-gap oxide of Ti, V, Nb, Ta, Mo or W, the gap in r²SCAN is typically 0 to 15% below the measured edge of absorption, by our tests.", "r²SCAN can choose the wrong magnetic order, or give one to a crystal that really has none."], "values": {"formation_energy_with_its_atom_put_in_its_element_eV": 6.08, "the_same_with_no_atom_moved_eV": 6.21, "element_as": "O₂ molecules", "change_of_net_moment_muB": 0.0}, "structure": {"cell": {"a": 7.151, "b": 11.119, "c": 5.127, "beta": 131.61}, "sites": [["Gd", "4e", 0, 0.1286, 0.25], ["Nb", "4e", 0, 0.6071, 0.25], ["O", "8f", 0.1571, 0.2909, 0.6612], ["O", "8f", 0.2444, 0.4674, 0.1969]], "relaxed_in": "r²SCAN", "starting_structure": "a calculated one from the Materials Project"}, "ground_state": {"method": "r²SCAN", "program": "dft", "energy_above_hull_meV_per_atom": 0, "magnetic_order": "antiferromagnetic"}, "notes_on_the_results": {"notes": ["Of the sites that DFT relaxed, the cheapest is O2.", "Relaxing moves the nearest atom, Nb, by under 0.01 Å.", "The crystal's gap in r²SCAN is 4.14 eV, and the vacancy leaves 2.0 electrons in it, about 2.8 eV above the valence band.", "A learned potential (PET-OMat) gave DFT its first guesses, and found no other low minimum by pushing the atoms around this vacancy. Also relaxed: O1, 0.31 eV higher (its largest move is O's 0.23 Å and its highest filled level lies about 2.9 eV above the valence band)."]}, "run_times": {"this_property": ["The learned potential PET-OMat, relaxations of a supercell with a vacancy (59 atoms, 2 defect positions): 74 s on 16 vCPUs (AMD EPYC).", "r²SCAN relaxation in a fixed cell, 4 runs (2×2×2 k-mesh, spin-polarised): from 40 s (60 atoms, 5 steps) to 1.8 min (59 atoms, 8 steps) on 16 vCPUs (AMD EPYC), summing to 4.9 min.", "r²SCAN single point, 2 runs (12 atoms, spin-polarised): 12 s (40 k-points) and 25 s (120 k-points) on 4 vCPUs (AMD EPYC).", "r²SCAN single point, 3 runs (59 atoms, spin-polarised): from 26 s (2×2×2 k-mesh) to 81 s (24 k-points) on 16 vCPUs (AMD EPYC), summing to 2.4 min.", "Together these used 2.3 vCPU-hours.", "Its runs, timed or not, include those on the perfect crystal, but not any shared ones behind its element's energy."]}}